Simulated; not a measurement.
{"formula": "Pm(SO4)F", "space_group": "Pnma", "property": "band gap", "method": {"name": "HSE06, without phonons or spin–orbit coupling", "program": "our DFT code"}, "notes": ["HSE06's band edges were sought on its k-mesh, at points where the ground state's bands lie at or near their edges, and where its own levels pointed to a narrower gap. So a place that symmetry doesn't fix is usually taken from those bands, and is only rough.", "Real 4f levels can lie within the gap, and absorb light below it.", "Coordinates of k are in the reciprocal axes of the conventional cell.", "The remaining notes are on the crystal's structure and ground state.", "Pm is calculated as trivalent, with its 4f electrons held in the core, so their moment and levels are left out. Its PAW file is pslibrary's, regenerated with an added f projector that was set by agreement with VASP."], "structure": {"cell": {"a": 8.572, "b": 7.14, "c": 6.499}, "sites": [["Pm", "4c", 0.0542, 0.25, 0.1483], ["S", "4c", 0.4089, 0.25, 0.8115], ["O", "4c", 0.0166, 0.25, 0.5151], ["O", "4c", 0.2463, 0.25, 0.8752], ["O", "8d", 0.0589, 0.5855, 0.1744], ["F", "4c", 0.2928, 0.25, 0.2994]], "relaxed_in": "r²SCAN", "starting_structure": "a guess, made by putting other elements into another crystal's structure, and relaxing or resizing it with learned potentials"}, "values": {"band_gap_eV": 7.83, "gap_type": "indirect", "valence_top_at": "Γ", "conduction_bottom_at": "near k = (0, 0.36, 0)", "least_direct_gap_eV": 7.88, "least_direct_gap_at": "near k = (0, 0.33, 0)"}, "ground_state": {"method": "r²SCAN", "program": "our DFT code", "energy_above_hull_meV_per_atom": 1, "band_gap_eV": 6.62, "magnetic_order_without_4f_moments": "none"}, "notes_on_the_results": {"on_the_method": {"known_error": "In our tests on 19 crystals other than halides to which it gave over 6 eV, HSE06 missed the measured gap, mostly an edge of absorption, by 0.65 eV on average, and was usually too narrow."}}, "run_times": {"this_property": ["Our DFT code, HSE06 single point with band energies (28 atoms, 3×3×3 k-mesh, bands at 8 k-points): 7.5 min on 16 vCPUs (Intel Xeon)."]}}